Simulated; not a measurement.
{"material": "amorphous SiO₂/largely crystalline HfO₂ with an oxide layer of 75% Ca and 25% P", "family": "dipole layers between amorphous silica and largely crystalline hafnia", "design": {"dopant": "P", "codopant": "Ca", "share": 75}, "added_cations_1e14_per_cm2": {"Ca": 5.44, "P": 1.81}, "method": "Learned potentials made this structure. NEP89 quenched the two films, and PET-MAD relaxed them, and then, with every mass set to 25 u, melted the middle of the stack at 5000 K, held it at 3200 K for 4.5 ps, cooled it to 1400 K in 9 ps and then to 100 K, and relaxed it. r²SCAN at 500 eV (PAW, Γ point, dipole correction) then relaxed it for up to 12 steps, towards 0.12 eV/Å. Atoms tagged 0 stayed where the potentials put them, and those tagged 2 moved as one body. The undoped stacks' and crystalline oxides' values were calculated beforehand in the DFT code, with the same PAW files. A threshold shift is the vacuum step of a blank, which is the same stack with a layer of HfO₂, less this stack's. In trials with P alone, no chain of bonds joined the silica to the hafnia in 3 of 16 cells. The shift of such a cell is that of two separate faces with the oxide between them, and not of a bonded gate stack.", "check_against_measurements": "This method missed its check: for six elements, differences between mean shifts were 0.32 V off, where 0.25 was allowed and predicting no change gives 0.44. That supports a large change's direction, and not its size. The other quantities are unchecked. No measured shift was compared for Ca. No measured shift was compared for P.", "limits": "There is no silicon channel, gate metal or fixed charge, and the layer was put at the interface by hand. The potentials have no explicit long-range electrostatics. PET-MAD's energies favour large dipoles more than r²SCAN's do, so it probably exaggerates differences between layers. The slab's free faces can set its gap. The melt's height is fixed by an assumed volume for each oxide, which the added thickness mostly repeats.", "note": "This is one small glass. Its step scatters from glass to glass by 0.6 to 1.2 V, depending on the layer, so only the mean of many is a prediction. A state's shares are as the DFT code divides it among the atoms, and another division would give other shares.", "zero_of_the_shifts": "The blank only adds HfO₂ to HfO₂, which should shift nothing, yet its vacuum step lies 0.26 ± 0.05 V from that of the stack with no layer, for an unknown cause. So the zero of these shifts is unsure by about that much, and those from the blank were mostly more negative than the measured ones.", "threshold_shift_of_all_cells_V": {"mean": -0.69, "standard_error": 0.088, "cells": 128, "mean_from_the_stack_with_no_layer": -0.425}, "r2SCAN": {"vacuum_step_hafnia_less_silica_eV": -0.886, "slab_gap_eV": 3.864, "highest_filled_state_shares": {"O": 0.95, "Si": 0.0, "Hf": 0.04, "Ca": 0.0, "P": 0.0}, "lowest_empty_state_shares": {"O": 0.4, "Si": 0.0, "Hf": 0.6, "Ca": 0.0, "P": 0.0}, "threshold_shift_V": -0.722, "largest_force_left_eV_per_angstrom": 0.107, "dopants": {"Ca": {"effective_coordination_number": 4.26, "oxygen_bond_angstrom": 2.302, "share_of_its_oxygens_on_Si": 0.42, "share_of_its_oxygens_on_Hf": 0.54}, "P": {"effective_coordination_number": 3.98, "oxygen_bond_angstrom": 1.543, "share_of_its_oxygens_on_Si": 0.12, "share_of_its_oxygens_on_Hf": 0.62}}, "Si_O_Si_bridges": 42, "oxygens_on_one_Si": 12, "O_O_bonds": 0}, "structure_from_the_learned_potentials": {"cell_angstrom": [10.5, 10.5, 29.0], "elements": "O O O Si O Si O Si O O O Si Si O Si O Si O O Si O O O Si Si O O O Si Si O Si O Si O Si O Si O Si O O Si O Si O O O O Si O O O O O O O O O O Si O Si O Si O O O O O Si O Hf Hf O Hf O O O O O O Hf O Hf Hf O Hf O Hf O O O O O Hf Hf Hf O O Hf O Hf O O O O Hf Hf O O O Hf O O O Hf O O Hf O O O Hf O O O O O O Hf O Hf O O O Hf O O Hf O O Hf O O Ca P Ca Ca O O O O O O O Ca Ca Ca P O O O", "tags": "1110100110100011111010010000001110010101011001001011010100111100100011102221121221221211112211121112121211212121221211222122212121112122121212211111111111111111111", "positions_angstrom": [[2.439, 6.008, 9.959], [4.191, 2.325, 11.569], [5.816, 2.113, 17.214], [3.048, 6.274, 8.492], [5.608, 6.53, 10.247], [3.704, 4.766, 6.026], [3.866, 1.414, 7.537], [2.361, 0.318, 12.888], [1.164, 9.893, 13.413], [5.513, 8.206, 5.412], [6.678, 5.551, 12.2], [8.765, 9.824, 6.345], [5.03, 0.634, 8.354], [2.208, 0.648, 5.588], [2.389, 7.541, 15.83], [7.871, 3.048, 15.921], [5.693, 7.555, 8.986], [9.23, 9.652, 10.235], [8.29, 1.527, 9.944], [8.962, 6.721, 6.536], [4.915, 7.66, 12.654], [8.94, 5.704, 7.815], [10.147, 10.12, 5.5], [4.52, 8.789, 13.801], [7.987, 1.631, 8.331], [7.657, 6.452, 5.565], [0.04, 3.918, 8.973], [5.44, 9.821, 7.462], [5.764, 9.775, 5.855], [8.961, 4.293, 8.612], [5.693, 9.335, 14.738], [7.773, 8.792, 10.709], [2.386, 2.385, 9.535], [3.611, 1.467, 5.937], [2.461, 5.691, 5.424], [5.276, 6.321, 11.809], [8.666, 0.412, 7.534], [9.408, 0.739, 10.818], [1.766, 6.825, 7.67], [3.359, 1.473, 10.538], [6.324, 6.992, 7.609], [8.16, 4.643, 10.008], [2.368, 5.369, 11.464], [6.371, 1.542, 8.404], [6.106, 6.777, 6.004], [9.404, 0.488, 12.435], [8.414, 3.063, 7.682], [5.112, 5.533, 5.601], [4.346, 0.402, 9.767], [1.471, 6.856, 6.061], [6.636, 8.778, 9.496], [2.304, 0.434, 11.286], [4.819, 0.511, 5.26], [1.627, 6.316, 12.508], [8.879, 8.308, 6.941], [3.979, 5.279, 11.976], [3.632, 4.993, 7.647], [3.628, 3.132, 5.614], [3.336, 8.233, 14.721], [0.149, 1.738, 10.558], [10.048, 9.846, 13.52], [7.18, 9.464, 11.983], [1.202, 9.896, 6.007], [1.726, 8.403, 5.527], [8.106, 5.7, 11.292], [1.096, 9.805, 7.611], [4.09, 7.516, 8.69], [7.354, 10.024, 5.528], [9.328, 5.479, 12.281], [1.49, 4.015, 11.271], [0.985, 3.038, 10.042], [10.402, 6.494, 5.794], [4.132, 9.286, 23.306], [9.389, 9.281, 23.318], [5.279, 0.533, 23.74], [2.569, 9.054, 19.091], [1.415, 3.913, 20.169], [0.353, 2.281, 21.922], [2.065, 1.821, 13.521], [5.604, 5.785, 21.921], [5.275, 4.036, 23.735], [2.863, 3.02, 17.508], [4.128, 5.782, 23.305], [8.135, 2.281, 21.735], [5.868, 9.204, 19.472], [1.47, 0.533, 22.204], [6.677, 4.201, 20.147], [7.928, 5.718, 19.388], [8.045, 2.43, 18.657], [9.548, 4.282, 16.5], [0.356, 9.283, 21.923], [8.13, 5.785, 21.734], [2.478, 8.438, 17.187], [6.619, 7.273, 20.1], [9.689, 0.518, 20.269], [1.465, 7.532, 22.2], [10.447, 6.568, 13.567], [2.446, 2.416, 19.298], [1.464, 7.596, 20.068], [2.839, 0.538, 23.679], [9.597, 2.437, 19.79], [0.032, 7.527, 23.733], [0.756, 5.728, 19.393], [5.275, 7.533, 23.737], [7.645, 9.244, 18.565], [6.318, 0.576, 20.146], [8.093, 0.533, 23.697], [4.472, 5.888, 19.817], [4.13, 2.282, 23.308], [9.477, 7.097, 19.389], [2.878, 5.78, 21.716], [0.546, 2.786, 15.426], [1.466, 4.031, 22.201], [2.884, 9.294, 21.718], [4.443, 9.991, 18.347], [5.61, 9.286, 21.926], [6.138, 2.402, 19.287], [5.335, 5.474, 18.142], [2.835, 4.034, 23.674], [9.387, 2.279, 23.318], [0.35, 5.78, 21.918], [2.307, 1.038, 15.83], [8.09, 7.534, 23.691], [6.72, 4.034, 22.217], [0.032, 4.03, 23.736], [0.382, 5.452, 17.492], [2.882, 2.281, 21.717], [2.121, 0.443, 19.76], [2.836, 7.535, 23.669], [0.08, 9.325, 18.124], [9.323, 9.219, 19.624], [9.395, 10.264, 14.919], [9.384, 5.779, 23.317], [8.235, 5.479, 17.448], [8.089, 4.032, 23.691], [8.139, 9.291, 21.735], [3.823, 4.653, 17.005], [0.036, 0.53, 23.738], [4.18, 7.875, 19.728], [6.724, 0.534, 22.22], [2.832, 5.567, 18.764], [5.609, 2.283, 21.927], [6.72, 7.534, 22.218], [4.32, 3.18, 19.592], [0.387, 2.274, 18.326], [0.463, 8.537, 9.078], [6.36, 2.823, 15.918], [4.46, 0.226, 16.228], [0.145, 0.631, 16.756], [3.814, 10.186, 13.237], [0.864, 7.514, 15.259], [9.658, 8.323, 13.112], [5.525, 4.102, 15.717], [5.97, 1.851, 14.762], [9.516, 4.535, 19.804], [3.015, 3.439, 15.024], [9.728, 7.441, 16.912], [4.607, 3.353, 13.384], [7.272, 0.115, 13.843], [1.967, 2.328, 15.051], [8.29, 7.228, 10.689], [2.972, 6.054, 15.982], [9.587, 5.532, 15.056]]}, "structure_after_r2SCAN": {"cell_angstrom": [10.5, 10.5, 29.0], "elements": "O O O Si O Si O Si O O O Si Si O Si O Si O O Si O O O Si Si O O O Si Si O Si O Si O Si O Si O Si O O Si O Si O O O O Si O O O O O O O O O O Si O Si O Si O O O O O Si O Hf Hf O Hf O O O O O O Hf O Hf Hf O Hf O Hf O O O O O Hf Hf Hf O O Hf O Hf O O O O Hf Hf O O O Hf O O O Hf O O Hf O O O Hf O O O O O O Hf O Hf O O O Hf O O Hf O O Hf O O Ca P Ca Ca O O O O O O O Ca Ca Ca P O O O", "tags": "1110100110100011111010010000001110010101011001001011010100111100100011102221121221221211112211121112121211212121221211222122212121112122121212211111111111111111111", "positions_angstrom": [[2.478, 5.972, 9.963], [3.889, 2.029, 11.636], [6.05, 1.56, 17.008], [3.048, 6.274, 8.492], [5.603, 6.351, 10.164], [3.704, 4.766, 6.026], [3.866, 1.414, 7.537], [2.274, -0.13, 12.676], [1.11, 9.337, 13.07], [5.513, 8.206, 5.412], [6.708, 5.349, 12.136], [8.765, 9.824, 6.345], [5.03, 0.634, 8.354], [2.208, 0.648, 5.588], [2.497, 6.942, 15.731], [7.955, 2.547, 15.634], [5.694, 7.481, 8.996], [9.27, 9.541, 10.194], [8.262, 1.43, 9.948], [8.962, 6.721, 6.536], [4.958, 7.403, 12.578], [8.94, 5.704, 7.815], [10.147, 10.12, 5.5], [4.454, 8.457, 13.738], [7.987, 1.631, 8.331], [7.657, 6.452, 5.565], [0.04, 3.918, 8.973], [5.44, 9.821, 7.462], [5.764, 9.775, 5.855], [8.961, 4.293, 8.612], [5.565, 9.046, 14.714], [7.822, 8.662, 10.66], [2.264, 2.18, 9.468], [3.611, 1.467, 5.937], [2.461, 5.691, 5.424], [5.307, 6.088, 11.725], [8.666, 0.412, 7.534], [9.366, 0.62, 10.817], [1.766, 6.825, 7.67], [3.205, 1.256, 10.464], [6.324, 6.992, 7.609], [8.1, 4.533, 9.964], [2.419, 5.224, 11.412], [6.371, 1.542, 8.404], [6.106, 6.777, 6.004], [9.445, 0.262, 12.414], [8.414, 3.063, 7.682], [5.112, 5.533, 5.601], [4.316, 0.307, 9.73], [1.471, 6.856, 6.061], [6.632, 8.689, 9.511], [2.187, 0.036, 11.044], [4.819, 0.511, 5.26], [1.688, 6.139, 12.486], [8.879, 8.308, 6.941], [4.025, 5.027, 11.881], [3.632, 4.993, 7.647], [3.628, 3.132, 5.614], [3.31, 7.772, 14.608], [0.088, 1.673, 10.592], [10.027, 9.51, 13.4], [7.242, 9.324, 11.946], [1.202, 9.896, 6.007], [1.726, 8.403, 5.527], [8.122, 5.562, 11.248], [1.096, 9.805, 7.611], [4.09, 7.516, 8.69], [7.354, 10.024, 5.528], [9.385, 5.254, 12.152], [1.534, 3.888, 11.202], [0.926, 2.946, 10.01], [10.402, 6.494, 5.794], [4.402, 8.465, 23.124], [9.659, 8.46, 23.137], [5.549, -0.288, 23.558], [2.912, 8.245, 19.048], [1.703, 3.143, 20.002], [0.622, 1.46, 21.74], [1.812, 1.313, 13.336], [5.874, 4.964, 21.74], [5.545, 3.214, 23.554], [3.364, 2.045, 17.368], [4.398, 4.961, 23.124], [8.405, 1.46, 21.554], [6.122, 8.399, 19.298], [1.74, -0.288, 22.022], [6.972, 3.406, 19.942], [8.206, 4.959, 19.282], [8.309, 1.566, 18.47], [9.629, 3.748, 16.197], [0.625, 8.461, 21.741], [8.4, 4.963, 21.553], [2.642, 7.722, 17.148], [6.907, 6.466, 19.94], [9.938, -0.284, 20.157], [1.735, 6.71, 22.018], [10.475, 6.296, 13.495], [2.732, 1.614, 19.194], [1.727, 6.784, 19.895], [3.109, -0.284, 23.497], [9.851, 1.626, 19.646], [0.302, 6.706, 23.552], [0.972, 4.934, 19.199], [5.544, 6.712, 23.555], [7.881, 8.396, 18.39], [6.57, -0.204, 19.949], [8.363, -0.288, 23.515], [4.706, 4.937, 19.649], [4.399, 1.461, 23.126], [9.757, 6.314, 19.266], [3.148, 4.958, 21.535], [0.533, 2.271, 15.34], [1.736, 3.21, 22.019], [3.154, 8.472, 21.537], [4.681, 9.264, 18.237], [5.88, 8.465, 21.745], [6.388, 1.645, 19.09], [5.453, 4.658, 17.91], [3.105, 3.213, 23.493], [9.657, 1.457, 23.136], [0.62, 4.959, 21.736], [2.209, 0.416, 15.566], [8.359, 6.712, 23.51], [6.99, 3.212, 22.036], [0.302, 3.209, 23.554], [0.546, 4.708, 17.285], [3.152, 1.459, 21.536], [2.4, -0.356, 19.692], [3.106, 6.714, 23.487], [0.134, 8.6, 17.904], [9.557, 8.434, 19.49], [9.494, 9.931, 14.839], [9.654, 4.958, 23.135], [8.382, 4.826, 17.323], [8.359, 3.211, 23.51], [8.409, 8.469, 21.554], [3.873, 3.962, 16.833], [0.306, -0.291, 23.557], [4.482, 7.014, 19.559], [6.994, -0.287, 22.039], [3.014, 4.744, 18.558], [5.879, 1.462, 21.746], [6.989, 6.713, 22.036], [4.598, 2.572, 19.562], [0.773, 1.425, 18.311], [1.033, 8.914, 9.432], [6.453, 2.315, 15.696], [4.375, -0.102, 16.277], [0.207, -0.045, 16.696], [3.715, 9.764, 13.033], [0.943, 6.983, 15.225], [9.516, 7.989, 13.113], [5.589, 3.578, 15.526], [5.994, 1.412, 14.53], [9.782, 3.72, 19.618], [2.988, 2.805, 14.888], [9.769, 6.782, 16.83], [4.654, 3.066, 13.318], [7.299, -0.344, 13.92], [1.894, 1.74, 14.863], [8.271, 7.091, 10.677], [3.122, 5.453, 15.767], [9.616, 5.121, 14.881]]}, "run_times": ["melt and quench of 2 cells with the learned potential PET-MAD, 64 runs (163 atoms): 2,156 to 5,299 s each on 4 vCPUs (AMD EPYC, Intel Xeon).", "r²SCAN relaxation, 128 runs (163 atoms): 114 to 1,486 s each on 16 vCPUs (AMD EPYC, Intel Xeon).", "HSE06 single point, 4 runs (163 atoms): 415 to 686 s each on 16 vCPUs (AMD EPYC, Intel Xeon)."]}